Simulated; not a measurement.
{"subject": "Segregation of Sn to the coincidence interface of Ru(0001) with two sheets of graphene", "series": ["Guests at the coincidence interface of Ru(0001) with two sheets of graphene, in which the guest changes", "Sn at the interfaces of Ru (hcp), in which the other material or the faces that meet changes"], "method": "Plane-wave PAW r²SCAN+rVV10, at a cutoff of 450 eV, with no spin–orbit coupling, zero-point energy or entropy. The periodic cell has 155 sites and one guest for every 0.82 nm² of the interface, 9.7 Å from its images. Its size is fixed, and its second interface, whose atoms are held, is 15.4 Å away across the Ru. The learned potential PET-MAD proposed forms at the interface from 25 starts. r²SCAN+rVV10 relaxed 6 of those forms, mostly the likeliest to be lowest. The perfect crystal, in a cell of 96 sites, was searched likewise. The starts had the guest both on sites and in holes, and an atom that it replaces goes to the perfect crystal. A guest beside a vacancy wasn't tried, and a large one may lie lower there. Nor was it tried on the sites of the C or inside that, where it may lie lower. Relaxations ran to 0.015 eV/Å, looser than the program's default, on 6 k-points with a Gaussian smearing of 0.25 eV. Each energy is a single point on 31 k-points, at a smearing of 0.15 eV, with a search for lower electronic states, extrapolated to no smearing. In those the program solves a few k-points and interpolates to the rest, which isn't its default, and the search's trials take a coarser mesh. The other cells' meshes are about as dense. The other methods are such single points on r²SCAN+rVV10's lowest structures, scaled to their own volume of Ru: rev-vdW-DF2 (390 eV, lengths × 1.0054) and RPBE+D4 (390 eV, lengths × 1.0022). Neighbours are an element's atoms up to 1.25 times as far as its nearest. A segregation energy is a form's energy less that of the guest's lowest form in the perfect crystal, so a negative one means that the interface binds it. Whether the guest would dissolve or precipitate isn't tested.", "known_errors": "In our tests on 6 cases at interfaces, twice the area moved the lowest segregation energy by 0.04 eV on average (8% of the mean size, and at most 0.11 eV), and the change in the work of separation by 0.07 eV on average (8% of the mean size, and at most 0.18 eV). Harder searches on other potentials found a form over 0.05 eV lower, in the bulk or at the interface, in none of 20 random cases, and on the faces in 4 of 20. None of those tests had a compound wire or SiO2. ", "lab_check": "Too few measurements could be compared to pass or fail our segregation energies at interfaces. Against the only one, a loosely measured enthalpy at Al's interface with Al₂O₃, r²SCAN bound the guest too weakly, by 57% of the measured size.", "clean_interface": {"method": "r²SCAN+rVV10", "surface_cells_of_wire_and_partner": [13, 16], "angle_between_their_shortest_lattice_vectors_deg": 13.9, "wire_strain_percent": 0, "partner_principal_strains_percent": [-1.0, -1.0], "wire_thickness_A": 15.4, "partner_thickness_A": 6.3, "wire_atoms_in_a_full_layer": 13, "wire_atoms_added_at_the_interface": 0, "wires_outer_layers": [{"atoms": 13, "spacing_from_the_partners_first_layer_A": 2.46}], "pairs_across_the_interface": {"Ru-C": {"shortest_A": 2.22, "within_2.66_A": {"pairs_per_nm2": 19.5, "mean_A": 2.38}}}, "work_of_separation_J_m2": 0.72, "work_of_parting_one_layer_within_the_wire_J_m2": 6.76, "found_by": "learned potentials' searches over translations and the number of the wire's atoms, with the lowest forms relaxed in r²SCAN+rVV10. The orientation and termination were chosen, and the interface was kept sharp."}, "doubts": ["Some of these results are doubtful; see the notes after them."], "in_the_perfect_crystal": [{"form": "in place of Ru", "r²SCAN+rVV10": {"site_without_the_guest": {"neighbours": "12 Ru at a mean 2.66 Å", "Voronoi_volume_A3": 13.4}, "guest_to_neighbours_A": {"Ru": [2.71, 2.71, 2.71, 2.71, 2.71, 2.71, 2.75, 2.75, 2.75, 2.76, 2.76, 2.76]}, "guest_Voronoi_volume_A3": 14.4, "largest_move_of_the_host_A": 0.07, "guest_Bader_charge_e": 0.65, "guest_Hirshfeld_moment_muB": 0.0}, "rev-vdW-DF2": {"guest_Hirshfeld_moment_muB": 0.0}, "RPBE+D4": {"guest_Hirshfeld_moment_muB": 0.0}}], "at_the_interface": [{"form": "in place of Ru, 1.3 Å from the plane (the roomiest site)", "such_places_per_nm2": 3.66, "r²SCAN+rVV10": {"site_without_the_guest": {"neighbours": "9 Ru at a mean 2.64 Å and 8 C at a mean 3.23 Å", "Voronoi_volume_A3": 14.4}, "guest_to_neighbours_A": {"Ru": [2.72, 2.72, 2.73, 2.74, 2.74, 2.75, 2.75, 2.76, 2.77], "C": [3.02, 3.03, 3.14, 3.15, 3.29, 3.29, 3.54, 3.55, 3.7, 3.75]}, "guest_Voronoi_volume_A3": 15.8, "largest_move_of_the_host_A": 0.27, "guest_Bader_charge_e": 0.56, "guest_Hirshfeld_moment_muB": 0.0, "segregation_energy_eV": -1.57}, "rev-vdW-DF2": {"guest_Hirshfeld_moment_muB": 0.0}, "RPBE+D4": {"guest_Hirshfeld_moment_muB": 0.0}}, {"form": "in place of Ru, 1.2 Å from the plane", "such_places_per_nm2": 3.66, "r²SCAN+rVV10": {"site_without_the_guest": {"neighbours": "3 C at a mean 2.65 Å and 9 Ru at a mean 2.66 Å", "Voronoi_volume_A3": 13.5}, "guest_to_neighbours_A": {"Ru": [2.71, 2.72, 2.72, 2.73, 2.74, 2.76, 2.76, 2.76, 2.76], "C": [2.97, 3.0, 3.12, 3.15, 3.31, 3.31, 3.45, 3.53, 3.68]}, "guest_Voronoi_volume_A3": 15.7, "largest_move_of_the_host_A": 0.66, "guest_Bader_charge_e": 0.57, "guest_Hirshfeld_moment_muB": 0.0, "segregation_energy_eV": -1.4}}, {"form": "in place of Ru, 3.3 Å from the plane", "such_places_per_nm2": 3.66, "r²SCAN+rVV10": {"site_without_the_guest": {"neighbours": "12 Ru at a mean 2.65 Å", "Voronoi_volume_A3": 13.2}, "guest_to_neighbours_A": {"Ru": [2.68, 2.68, 2.72, 2.73, 2.74, 2.74, 2.74, 2.75, 2.75, 2.78, 2.78, 2.78]}, "guest_Voronoi_volume_A3": 14.5, "largest_move_of_the_host_A": 0.22, "guest_Bader_charge_e": 0.71, "guest_Hirshfeld_moment_muB": 0.0, "segregation_energy_eV": -0.09}}], "lowest_form": {"segregation_energy_eV": {"r²SCAN+rVV10": -1.57, "rev-vdW-DF2": -1.59, "RPBE+D4": -1.77}, "agreement": "The methods agree on the sign. In r²SCAN+rVV10, rev-vdW-DF2 and RPBE+D4 the interface binds the guest. They span 0.20 eV, or 11% of the largest."}, "cohesion": {"method": "The cell is parted between its two materials by 13 Å of vacuum, with a dipole correction, and relaxed. The change in the work of separation is the guest's energy on the faces less that in its lowest form at the interface (Rice and Wang's measure), so a positive one strengthens it and a negative one embrittles it. This is ideal brittle parting, with no plasticity, and it matters only as far as the guest gathers there. r²SCAN+rVV10 relaxed 5 of the potential's forms on the faces. The two materials stay joined at the cell's second interface.", "lab_check": "This sort missed its lab check, of the sign of a guest's effect on adhesion. With the guest in the lowest form that counted on either face, r²SCAN (in some cases r²SCAN+rVV10) had the right sign in 12 of 13 cases where it lowers a measured adhesion, and in 6 of 11 where it raises one (3 of 11 before we found values on oxides' faces unsound, and stopped counting them). With the guest kept on the wire's face those were 9 of 13 and 9 of 11. Most of the measurements are loose, and a bare face can be far more reactive than a real one.", "doubts": ["Some of these results are doubtful; see the notes after them."], "with_the_guest_on_the_face_of_the_wire": {"form": "in place of Ru, 0.5 Å beyond the outermost plane of the face of Ru", "r²SCAN+rVV10": {"site_without_the_guest": {"neighbours": "9 Ru at a mean 2.66 Å"}, "guest_off_that_site_A": 0.49, "guest_to_neighbours_A": {"Ru": [2.8, 2.8, 2.8, 2.8, 2.8, 2.8, 2.99, 2.99, 2.99]}, "largest_move_of_the_host_A": 0.07, "guest_Bader_charge_e": 0.33, "guest_Hirshfeld_moment_muB": 0.0, "change_in_work_function_eV": -0.08, "segregation_energy_eV": -2.54}, "rev-vdW-DF2": {"guest_Hirshfeld_moment_muB": 0.0}, "RPBE+D4": {"guest_Hirshfeld_moment_muB": 0.0}, "change_in_work_of_separation_eV_per_guest": {"r²SCAN+rVV10": -0.97, "rev-vdW-DF2": -0.9, "RPBE+D4": -0.55}, "at_this_coverage": {"r²SCAN+rVV10": {"J_m2": -0.19, "percent_of_the_clean_work": -26.4}}, "agreement": "The methods agree on the sign. In r²SCAN+rVV10, rev-vdW-DF2 and RPBE+D4 it lowers the work of separation of the interface. They span 0.42 eV, or 43% of the largest."}, "with_the_guest_on_the_face_of_the_other_material": {"form": "added, 2.8 Å beyond the outermost plane of the face of C", "r²SCAN+rVV10": {"guest_to_neighbours_A": {"C": [2.74, 3.1, 3.11, 3.11]}, "largest_move_of_the_host_A": 0.09, "guest_Bader_charge_e": 0.15, "guest_Hirshfeld_moment_muB": 1.57, "change_in_work_function_eV": -0.01, "segregation_energy_eV": 2.27}, "rev-vdW-DF2": {"guest_Hirshfeld_moment_muB": 1.49}, "RPBE+D4": {"guest_Hirshfeld_moment_muB": 1.53}, "change_in_work_of_separation_eV_per_guest": {"r²SCAN+rVV10": 3.83, "rev-vdW-DF2": 3.54, "RPBE+D4": 3.84}, "at_this_coverage": {"r²SCAN+rVV10": {"J_m2": 0.75, "percent_of_the_clean_work": 104.1}}, "agreement": "The methods agree on the sign. In r²SCAN+rVV10, rev-vdW-DF2 and RPBE+D4 it raises the work of this parting, which isn't the easiest. They span 0.30 eV, or 8% of the largest."}, "notes_on_the_results": {"doubts": ["In RPBE+D4, on the faces, the program questioned a state or an energy (dispersion_reference_change)."]}}, "structure": {"about": "The lowest form at the interface, relaxed in r²SCAN+rVV10, in Å, from the guest outwards. The interface is normal to z.", "cell": [[9.439, 2.335, 0.0], [-6.742, 7.006, 0.0], [-5.394, 1.557, 21.679]], "atoms": "Sn 0.00 0.00 0.00; Ru -1.37 0.77 -2.22; Ru 1.39 0.77 -2.21; Ru 0.00 -1.60 -2.22; Ru 1.39 2.36 -0.11; Ru -1.37 2.37 -0.11; Ru -2.75 -0.02 -0.09; Ru 1.35 -2.40 -0.05; Ru 2.76 -0.04 -0.06; Ru -1.37 -2.41 -0.08; C -0.78 -0.86 2.79; C 0.57 -1.24 2.71; C -1.13 0.51 2.89; C 1.57 -0.26 2.72; C 1.24 1.10 2.84; C -0.11 1.49 2.93; C -1.78 -1.81 2.47; C 0.90 -2.57 2.29; C -2.46 0.89 2.62; Ru 0.00 3.08 -2.14; C 2.89 -0.63 2.31; Ru 2.68 -1.57 -2.13; Ru -2.67 -1.57 -2.15; C -0.45 2.84 2.72; C 2.23 2.07 2.54; C -1.46 -3.16 2.22; C -3.13 -1.43 2.32; C -3.45 -0.07 2.33; C -0.11 -3.56 2.18; Ru 0.00 -0.02 -4.28; C 2.24 -2.98 2.15; C -2.79 2.25 2.45; C 3.26 -2.01 2.17; C -1.79 3.21 2.48; C 3.91 0.32 2.22; C 3.57 1.69 2.28; C 0.55 3.81 2.51; C 1.89 3.42 2.43; Ru -2.69 3.11 -2.17; Ru 2.71 3.09 -2.17; Ru -4.05 0.76 -2.17; Ru 4.05 0.76 -2.16; Ru -4.02 2.35 -0.13; Ru -1.35 -3.91 -2.17; Ru 1.35 -3.91 -2.18; Ru 4.06 -2.37 -0.08; Ru -1.35 2.33 -4.30; Ru 1.35 2.33 -4.30; Ru -2.71 -0.03 -4.30; Ru 2.71 -0.03 -4.30; Ru -1.36 -2.36 -4.30; Ru 1.37 -2.36 -4.30; C -4.83 0.31 2.15; C -4.13 2.63 2.10; Ru -5.37 -0.04 -0.08; Ru 5.40 0.00 -0.14; C 4.61 -2.43 2.19; C 5.29 -0.06 2.10; C -5.17 1.67 2.08; C 0.33 0.16 5.85; C -0.68 -0.81 5.78; C 1.68 -0.23 5.78; Ru 5.39 -1.58 -2.16; C -0.34 -2.17 5.66; C 0.00 1.53 5.91; C -2.03 -0.42 5.76; C 5.62 -1.45 2.13; C 2.02 -1.59 5.66; C 1.01 -2.56 5.61; C -1.36 1.92 5.85; C -2.37 0.95 5.78; Ru 4.03 -2.35 -4.28; Ru -4.04 2.31 -4.30; Ru 4.05 2.31 -4.29; Ru 0.00 -4.69 -4.30; C 2.69 0.75 5.76; C 1.01 2.50 5.85; C 2.36 2.11 5.78; C -3.04 -1.39 5.69; C -1.35 -3.15 5.65; Ru 1.35 0.76 -6.42; Ru -1.35 0.76 -6.42; Ru 0.00 -1.58 -6.42; C -1.69 3.28 5.78; C -2.70 -2.76 5.67; C 3.36 -1.98 5.65; Ru 5.40 -0.02 -4.28; C -3.71 1.34 5.66; C 0.67 3.86 5.78; C 4.04 0.36 5.69; Ru 0.00 3.09 -6.41; Ru -6.75 2.29 -0.13; Ru -2.70 -1.58 -6.41; Ru 2.70 -1.58 -6.42; Ru 6.77 -2.35 -0.10; C -6.54 2.06 2.10; C -0.68 4.25 5.76; C 4.38 -1.00 5.67; C -4.38 -1.00 5.67; C -4.72 0.36 5.65; C -3.04 3.67 5.66; C -4.05 2.70 5.61; C 6.97 -1.85 2.19; Ru 2.70 3.09 -6.43; Ru 4.05 0.76 -6.43; Ru -4.05 0.76 -6.43; Ru 1.35 -3.91 -6.42; C 5.73 -1.39 5.69; Ru 6.74 -2.36 -4.28; C -6.07 0.75 5.66; C -5.40 3.08 5.56; Ru 5.39 -1.58 -6.42; Ru 0.00 -0.02 -8.53; Ru 4.04 -3.91 -6.42; C -6.41 2.11 5.61; Ru -1.35 2.31 -8.56; Ru 1.35 2.31 -8.56; Ru -2.70 -0.03 -8.56; Ru 2.70 -0.02 -8.56; Ru 1.35 -2.36 -8.55; Ru -1.35 -2.36 -8.56; Ru 0.00 1.53 8.94; Ru -1.36 -0.81 8.96; Ru 1.36 -0.81 8.96; Ru 2.70 1.53 8.96; Ru -2.71 1.52 8.96; Ru 0.00 -3.14 8.96; Ru 4.05 2.31 -8.55; Ru 4.05 -2.36 -8.55; Ru -1.35 3.87 8.96; Ru 4.05 -0.81 8.96; Ru -4.06 -0.81 8.96; Ru -2.70 -3.14 8.96; C -7.76 2.50 5.66; Ru 5.39 -0.02 -8.56; Ru 2.70 -4.69 -8.55; Ru 8.09 -1.58 -6.43; Ru -4.05 3.86 8.96; Ru -5.40 1.53 8.96; Ru 1.34 0.75 -10.69; Ru -1.35 0.75 -10.68; Ru 0.00 -1.58 -10.68; Ru 2.69 -1.59 -10.68; Ru 6.74 -2.36 -8.55; Ru 2.70 3.09 -10.68; Ru -4.05 0.75 -10.68; Ru 4.05 0.75 -10.69; Ru 1.35 -3.92 -10.68; Ru 4.04 -3.92 -10.68; Ru 5.39 -1.58 -10.69; Ru -8.09 1.54 8.96; Ru 6.74 0.75 -10.68; Ru 9.44 -2.36 -8.55; Ru 6.74 -3.92 -10.68; Ru 8.09 -1.58 -10.68"}, "notes_on_the_results": {"doubts": ["In RPBE+D4, at the interface, the program questioned a state or an energy (dispersion_reference_change)."]}, "run_times": ["r²SCAN+rVV10 stresses of the perfect crystal, for its lattice, in the DFT code (2 atoms): 25 s on 16 vCPUs (AMD EPYC).", "relaxations with the learned potential PET-MAD, which propose the guest's sites, 3 runs (96 to 155 atoms): 145 to 442 s each on 16 vCPUs (AMD EPYC).", "r²SCAN+rVV10 relaxation, 23 runs (96 to 156 atoms): 114 to 4,451 s each on 8 vCPUs (AMD EPYC, AMD EPYC 9755, Intel Xeon, Intel Xeon 6975P-C).", "r²SCAN+rVV10 single point, with a search for lower electronic states, in the DFT code, 2 runs (96 atoms): 807 to 1,043 s each on 8 vCPUs (AMD EPYC, AMD EPYC 9755).", "rev-vdW-DF2 stresses of the perfect crystal, for its lattice, in the DFT code (2 atoms): 16 s on 16 vCPUs (AMD EPYC).", "rev-vdW-DF2 single point, with a search for lower electronic states, in the DFT code, 2 runs (96 atoms): 487 to 488 s each on 8 vCPUs (AMD EPYC, AMD EPYC 9755).", "RPBE+D4 stresses of the perfect crystal, for its lattice, in the DFT code (2 atoms): 14 s on 16 vCPUs (AMD EPYC).", "RPBE+D4 single point, with a search for lower electronic states, in the DFT code, 2 runs (96 atoms): 320 to 509 s each on 8 vCPUs (AMD EPYC, AMD EPYC 9755).", "r²SCAN+rVV10 single point, with a search for lower electronic states, in the DFT code, 4 runs (155 atoms): 424 to 1,586 s each on 16 vCPUs (AMD EPYC, Intel Xeon).", "rev-vdW-DF2 single point, with a search for lower electronic states, in the DFT code (155 atoms): 284 s on 16 vCPUs (AMD EPYC).", "rev-vdW-DF2 single point, with a search for lower electronic states, in the DFT code (155 atoms): 34 s on one H200.", "RPBE+D4 single point, with a search for lower electronic states, in the DFT code (155 atoms): 251 s on 16 vCPUs (AMD EPYC).", "RPBE+D4 single point, with a search for lower electronic states, in the DFT code (155 atoms): 34 s on one H200.", "r²SCAN+rVV10 single point, with a search for lower electronic states, in the DFT code (155 atoms): 67 s on one H200.", "r²SCAN+rVV10 single point, with a search for lower electronic states, in the DFT code, 3 runs (155 to 156 atoms): 49 to 94 s each on one H100.", "r²SCAN+rVV10 relaxation (156 atoms): 46 s on one H100.", "rev-vdW-DF2 single point, with a search for lower electronic states, in the DFT code, 3 runs (155 to 156 atoms): 29 to 34 s each on one H100.", "RPBE+D4 single point, with a search for lower electronic states, in the DFT code, 3 runs (155 to 156 atoms): 30 to 39 s each on one H100."]}